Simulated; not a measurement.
{"formula": "Sr8CoFe7O24", "space_group": "Pm-3m", "property": "Bader charges", "method": {"name": "r²SCAN+U (U = 2.3 eV on Co and 2.5 eV on Fe), with Bader's analysis of the density", "program": "our DFT code", "known_error": "In our tests on over 100 crystals, our DFT code's and VASP's mean charges of an element differed by 0.01 e in the median, and by about 0.3 e at most, in perchlorates, where our DFT code's match a calculation with all the electrons."}, "notes": ["A Bader charge is not an oxidation state: in a salt it's usually smaller, and in an alloy it also counts how the atoms share the space.", "Our own script averages the atoms' charges, and gives any maximum of the density on a bond between two like atoms of a non-metal or metalloid to those atoms.", "Electrons between the atoms, as in an electride, count as an atom's unless the density has a maximum there.", "The remaining notes are on the crystal's structure and ground state.", "r²SCAN+U can choose the wrong magnetic order, or give one to a crystal that really has none."], "caution": "The crystal's structure or ground state is in some doubt; see the notes after the results.", "structure": {"cell": {"a": 7.693}, "sites": [["Sr", "8g", 0.2493, 0.2493, 0.2493], ["Co", "1a", 0, 0, 0], ["Fe", "1b", 0.5, 0.5, 0.5], ["Fe", "3c", 0, 0.5, 0.5], ["Fe", "3d", 0.5, 0, 0], ["O", "6e", 0.2518, 0, 0], ["O", "6f", 0.2498, 0.5, 0.5], ["O", "12h", 0.2498, 0.5, 0]], "relaxed_in": "r²SCAN+U (U = 2.3 eV on Co and 2.5 eV on Fe)", "starting_structure": "a calculated one from the Materials Project"}, "values": {"mean_charges_e": {"Sr": 1.63, "Co": 1.77, "Fe": 1.97, "O": -1.19}, "mean_basin_volumes_Å3": {"Sr": 15.0, "Co": 6.9, "Fe": 6.6, "O": 11.8}}, "ground_state": {"method": "r²SCAN+U", "program": "our DFT code", "energy_above_hull_meV_per_atom": 11, "magnetic_order": "ferromagnetic"}, "notes_on_the_results": {"notes": ["The remaining notes are on the crystal's structure and ground state.", "The Co and Fe ions lie on a symmetry axis and, by a rough count from the net moment, may have their d level partly filled, and no run started from a Jahn–Teller distortion that alternates from ion to ion. So r²SCAN+U could have missed a gap that needs such a distortion, or an order of the orbitals or charges.", "The crystal comes out as a metal with its U, which suits insulators: a U favours moments, and an order of charges or orbitals that would open a gap can be missed."]}, "run_times": {"this_property": ["Our DFT code, r²SCAN+U single point with Bader charges (40 atoms, 256 k-points, spin-polarised): 2.0 min on 16 vCPUs (Intel Xeon)."]}}